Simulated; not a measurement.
{"step": "RuCl2(CO)3* → RuCl(CO)3* + Cl*", "covered_by": "C2H5*, 4 in the cell, or 3.9 a nm²", "face": "Ru(0001)", "about": "Part of a network of reactions for the thermal atomic layer deposition of Ru on itself. The slab was cut from the crystal at rev-vdW-DF2's lattice (a = 2.711, c = 4.276 Å), and is 6.4 Å thick, with its lowest 50% of atoms held. In rev-vdW-DF2's tests of this slab with Cl, CO and an adatom, a finer k-mesh than the energies' moved an energy of adsorption by up to 0.01 eV (0.5%), a wider cell (where the site was the same) by 0.01 eV (0.6%), and more held layers by 0.07 eV (3.3%), where the percentages are of those energies' mean size.", "method": "Plane-wave PAW DFT in our DFT code. rev-vdW-DF2 made the structures and vibrations, from starts that learned potentials proposed, and r²SCAN+rVV10, optB88-vdW and RPBE are single points on those structures. optB88-vdW is close kin to rev-vdW-DF2, so their agreement shows little. RPBE has no dispersion, so it binds large fragments too weakly, to the slab and to each other. A star marks what is adsorbed. Energies are electronic, with no zero-point energy unless they say so. PET-MAD ran with D3 dispersion. The slab is Ru64, with its lowest 32 atoms held, in a cell of 1.02 nm² by 25 Å, with a dipole correction. Its k-mesh is 2×2 shifted for structures and 3×3 shifted for energies, which are extrapolated from a Gaussian smearing of 0.2 eV. Each energy had a search for lower electronic states. rev-vdW-DF2's also tested for a magnet, and the other methods have spin only where it found one. In a bond or a structure the slab's atoms are marked (s) and the layer's (l), and z is from the slab's highest atom under the layer alone. Atoms count as bonded within 1.22 times the sum of their covalent radii plus 0.1 Å, and hollows of different stacking aren't told apart. Wavenumbers are with the slab held still, so by the reduced mass the stretch of a bond to one of its atoms is too low, by up to about half where that atom is much the lighter. The layer is held still too, so the stretch of a heavy atom's bond to one of its light atoms can be several times too low. The layer's copies are spectators, and whatever the equation names is added to them. Every structure has that same count, which stay whole on the slab but are arranged anew, and its energy is taken against the layer alone, as its own search arranged it, which needn't be the lowest way. What is added can squeeze the spectators into the rest of a small cell, which can cost more than on a wide face at this coverage. Only a metal atom that is added, bare or in a complex, may bond to spectators, and not if one of its ligands is their like. Any other bond to one counts as another species, and so as another step. Whether such a layer would form, or last at a process's temperature, isn't tested here. Each reactant and product is at its lowest found, in a cell of its own with the whole layer. But RuCl2(CO)3* was sought by landing the free molecule, so a lower form may lie behind a barrier. A path may pass through such a form, and the values still count from the given one.", "the_layer_alone_in_rev-vdW-DF2": {"copies_by_their_bonds": {"C to 3 Ru; H to 1 Ru (×2)": 3, "C to 2 Ru; H to 1 Ru": 1}}, "search": "The learned potential PET-MAD began 18 scans and 40 guesses with the bonds half made, tried tops in 64 further arrangements of the spectators, and refined the lowest. Another search began from a low pose of RuCl2(CO)3* that DFT had relaxed. DFT tried only the lowest few paths, and a lower one may exist. Moves between sites, of the spectators too, are taken to be faster than the step.", "known_errors": ["Against 15 barriers of small molecules on Ru, Rh, Ir and NiAl, derived from measurements (three are those of functionals that match molecular beams, one of them RPBE), the mean absolute error was 0.41 eV (46% of the mean size) in rev-vdW-DF2, 0.50 (55%) in r²SCAN+rVV10, 0.35 (39%) in optB88-vdW and 0.16 (18%) in RPBE. On average rev-vdW-DF2 put the 7 from the gas 0.56 eV (77%) too low, the 5 splittings on the surface 0.29 eV (31%) too low and the 3 recombinations 0.28 eV (22%) too high. In rev-vdW-DF2, 29 differences between them of over 0.2 eV (0.87 on average) were 58% off, and 86% had the right sign. So rev-vdW-DF2 missed our pass mark (0.2 eV and 25%, with differences under 50% off and 85% right in sign). RPBE met it. Trends between faces are barely tested. No measured case had a halogen, a precursor or a large ligand, or was on Mo or a silicide.", "In all 26 whole reactions that were checked against tabulated enthalpies (of metal halides, carbonyls and RuO₄), all four methods put the way from the gaseous precursor to the film too far uphill, by a mean 1.6 to 1.9 eV a molecule (47% to 57% of the mean size). Their spread doesn't show this error, and how it's shared among the steps is unknown.", "That check is of clean faces. Among spectators only two values were checked, water's binding among O on Ru and CO's barrier to burning among O on Rh (with 0.44 of a layer, against the measured 0.5), and the mean absolute error was 0.18 eV (20% of the mean size) in rev-vdW-DF2, 0.33 (37%) in r²SCAN+rVV10, 0.18 (21%) in optB88-vdW and 0.27 (30%) in RPBE. These are too few for a pass.", "A lower arrangement may exist. A fragment that is no step's reactant has seldom had such a start.", "Of 161 random states and tops on covered faces, a search twice as long from another seed found one lower by over 0.1 eV for 29 (18%), by 1.12 eV at most, and only a higher one for 25. It found one for 1 of the 2 that had none.", "In 14 random cases with no spin in the narrower cells, VASP's r²SCAN+rVV10 gave the saddles' heights over their two ends within 0.008 eV of this program's on average (1.0% of their mean size), and 0.04 eV at worst."], "outcome": "The top is a saddle that was converged on DFT's forces, with a negative curvature along its mode. DFT relaxations from its two sides gave the structures before and after it. Those could stop at 0.05 eV/Å, so either may be a shelf and no true minimum.", "top_above_the_reactants_eV": {"covered": {"rev-vdW-DF2": 0.33, "r²SCAN+rVV10": 0.34, "optB88-vdW": 0.32, "RPBE": 0.38, "range": "0.06 eV, 18% of their mean size (0.02 eV without RPBE)"}, "clean": {"rev-vdW-DF2": 0.03, "r²SCAN+rVV10": 0.02, "optB88-vdW": 0.03, "RPBE": 0.01}}, "top_above_the_free_molecule_eV": {"covered": {"rev-vdW-DF2": -3.94, "r²SCAN+rVV10": -4.4, "optB88-vdW": -4.03, "RPBE": -0.97, "range": "3.43 eV, 103% of their mean size (0.46 eV without RPBE)", "signs": "agree"}, "clean": {"rev-vdW-DF2": -4.81, "r²SCAN+rVV10": -5.35, "optB88-vdW": -4.71, "RPBE": -2.68}}, "rise_of_the_top_from_the_clean_face_eV": {"rev-vdW-DF2": 0.86, "r²SCAN+rVV10": 0.96, "optB88-vdW": 0.69, "RPBE": 1.72, "range": "1.03 eV, 97% of their mean size (0.27 eV without RPBE)", "signs": "agree"}, "entrance": "PET-MAD pressed the molecule through the layer onto the slab and lifted it off in several ways, and DFT relaxed only the highest point of the lowest one or two, with the height of its centre held and springs that keep its bonds from stretching far, which can raise it. A point whose layer then moved by over 0.8 Å is passed over, so the easiest way in may be lower. It lay 5.3 Å from the slab, and at -0.18 eV against the free molecule in rev-vdW-DF2. So no clear barrier over the gas was seen, but the potential may hide one further in. The layer moved by up to 0.4 Å in that relaxation, so a point further in may lie higher.", "rates": {"about": "By transition-state theory, at kT/h over the highest in free energy of the top and the two sides, with no tunnelling, diffusion or count of equivalent paths. Where two fragments meet, a constant is per site, and is to be multiplied by both coverages. The adsorbate's atoms vibrate harmonically on a rigid slab, with imaginary modes and those under 50 cm⁻¹ raised to that, which understates the entropy of what is loosely bound. They leave out the layer's own vibrations and the entropy of its arrangements. The products apart have no energy here, so no rise to them is counted.", "°C": [200, 300, 400], "forward": {"rev-vdW-DF2_zero_point_change_to_the_top_eV": -0.01, "rev-vdW-DF2_prefactor_over_the_top_at_300_°C_per_s": "1.6e+12", "log10_rate_constant_per_s": {"rev-vdW-DF2": [8.8, 9.4, 9.8], "r²SCAN+rVV10": [8.7, 9.3, 9.8], "optB88-vdW": [8.9, 9.5, 9.9], "RPBE": [8.2, 8.9, 9.4], "range": [0.7, 0.6, 0.5], "range_without_RPBE": [0.2, 0.2, 0.1]}}, "from_the_gas": {"about": "Of an ideal gas that is trapped at every collision, and then either leaves or takes this step, on 15 sites a nm². It assumes a free way to where the path begins, which may be a ready hole in the layer, so the real chance may be orders of magnitude lower.", "collisions_per_site_and_s_at_10_Pa": [5000.0, 4600.0, 4200.0], "log10_chance_per_collision_if_the_way_in_is_free": {"rev-vdW-DF2": [0.0, 0.0, 0.0], "r²SCAN+rVV10": [0.0, 0.0, 0.0], "optB88-vdW": [0.0, 0.0, 0.0], "RPBE": [0.0, 0.0, -0.4], "range": [0.0, 0.0, 0.4], "range_without_RPBE": [0.0, 0.0, 0.0]}}}, "in_rev-vdW-DF2": {"apart": {"RuCl2(CO)3*": "Ru to 3 Ru; C to 1 Ru (×2); Cl to 3 Ru; Cl to 1 Ru"}, "along_the_path": {"before": {"eV_against_the_top_on_the_structures_mesh": -0.32, "parting_Ru1–Cl8_Å": 2.7, "bonded": "Ru to 3 Ru; C to 1 Ru (×2); Cl to 3 Ru; Cl to 1 Ru"}, "top": {"eV_against_the_top_on_the_structures_mesh": 0.0, "parting_Ru1–Cl8_Å": 3.4, "bonded": "Ru to 3 Ru; C to 1 Ru (×2); Cl to 2 Ru; Cl to 1 Ru"}, "after": {"eV_against_the_top_on_the_structures_mesh": -0.06, "parting_Ru1–Cl8_Å": 3.71, "bonded": "Ru to 3 Ru; C to 1 Ru (×2); Cl to 3 Ru; Cl to 1 Ru"}}, "at_the_top": {"bonds_to_the_slab_Å": {"Ru1–Ru(s)": [2.52, 2.71, 2.77], "C2–Ru(s)": [2.03], "C6–Ru(s)": [1.95], "Cl8–Ru(s)": [2.38, 2.44], "Cl9–Ru(s)": [2.47]}, "own_bonds_Å": {"Ru1–C2": 2.08, "C2–O3": 1.19, "Ru1–C4": 1.92, "C4–O5": 1.15, "Ru1–C6": 2.09, "C6–O7": 1.19, "Ru1–Cl9": 2.46}, "bader_charge_e": -1.34, "bader_charges_e": {"Ru1": 0.56, "C2": 0.7, "O3": -1.12, "C4": 0.94, "O5": -1.1, "C6": 0.7, "O7": -1.11, "Cl8": -0.44, "Cl9": -0.48}, "work_function_eV": {"the_layer_alone": 3.75, "with_it": 4.85}, "wavenumbers_cm-1": "25 61 90 102 116 119 125 161 168 174 184 212 229 251 276 295 332 380 389 411 429 437 461 491 1733 1741 1966", "to_the_nearest_spectators_Å": ["Cl8–H(l) 2.50", "Cl8–H(l) 2.57", "Cl8–H(l) 2.63"], "structure_Å": "Ru1 0.00 0.00 2.13; C2 1.77 1.09 2.17; O3 2.54 1.37 3.03; C4 0.72 -0.89 3.67; O5 1.07 -1.34 4.68; C6 -1.38 1.56 1.98; O7 -1.80 2.04 2.98; Cl8 2.45 -2.35 1.90; Cl9 -2.13 -1.21 2.42; Ru(s) 1.54 1.17 0.15; Ru(s) -1.19 1.28 0.06; Ru(s) 0.20 -1.11 -0.12; Ru(s) 2.91 -1.16 -0.10; Ru(s) 1.56 -3.45 -0.08; Ru(s) -2.50 -1.14 -0.02; H(l) 4.17 -3.37 3.41; H(l) 1.76 -4.45 3.22; H(l) 4.40 -1.04 3.08"}}, "doubts": ["Some of these results are doubtful; see the notes after them."], "notes_on_the_results": {"doubts": ["In rev-vdW-DF2 1 of 5 starts of RuCl2(CO)3* on the clean face didn't stay as they were. The lowest of those became RuCl(CO)3* + Cl*, 0.22 eV below the given state, which may be short-lived.", "On PET-MAD 61 of 112 starts of RuCl2(CO)3* on the clean face broke up, so it may split as it lands. Its state is only the lowest that stayed whole.", "On a rigid slab the saddle has no imaginary mode, so its lowest one is left out of the rates."]}, "run_times": ["a search for a fragment's layers with the learned potential PET-MAD (141 atoms): 2,943 s on 16 vCPUs (AMD EPYC).", "anneals by molecular dynamics, and relaxations with a learned potential, and not DFT (92 atoms): 101 s on one shared H100.", "relaxations with a learned potential, and not DFT (92 atoms): 2 s on one shared H100.", "rev-vdW-DF2 relaxation of a slab in our DFT code, 5 runs (92 atoms): 70 to 221 s each on 16 vCPUs (AMD EPYC).", "rev-vdW-DF2 single point on a slab in our DFT code, with a search for lower electronic states, 3 runs (92 to 101 atoms): 32 to 325 s each on 16 vCPUs (AMD EPYC).", "a search for a fragment's poses with the learned potential PET-MAD (73 atoms): 841 s on 16 vCPUs (AMD EPYC).", "a search for a step's saddles with the learned potential PET-MAD, 3 runs (73 to 101 atoms): 535 to 2,754 s each on 16 vCPUs (AMD EPYC, Intel Xeon).", "a search for a fragment's poses among spectators with the learned potential PET-MAD (101 atoms): 1,592 s on 16 vCPUs (Intel Xeon).", "rev-vdW-DF2 search for a saddle and its ends in our DFT code, with the learned potential PET-MAD choosing the steps, 2 runs (101 atoms): 965 to 967 s each on 16 vCPUs (AMD EPYC).", "r²SCAN+rVV10 single point on a slab in our DFT code, with a search for lower electronic states, 2 runs (92 to 101 atoms): 108 to 437 s each on 16 vCPUs (AMD EPYC, Intel Xeon).", "optB88-vdW single point on a slab in our DFT code, with a search for lower electronic states, 2 runs (92 to 101 atoms): 50 to 99 s each on 16 vCPUs (AMD EPYC, Intel Xeon).", "RPBE single point on a slab in our DFT code, with a search for lower electronic states, 2 runs (92 to 101 atoms): 52 to 58 s each on 16 vCPUs (AMD EPYC).", "rev-vdW-DF2 force constants of an adsorbate by finite differences in our DFT code, 2 runs (101 atoms): 549 to 1,368 s each on 16 vCPUs (Intel Xeon)."]}